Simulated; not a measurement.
{"material": "amorphous SiO₂/largely crystalline HfO₂ with an oxide layer of Ag", "family": "dipole layers between amorphous silica and largely crystalline hafnia", "design": {"dopant": "Ag", "codopant": null, "share": 50}, "added_cations_1e14_per_cm2": {"Ag": 7.26}, "method": "Learned potentials made this structure. NEP89 quenched the two films, and PET-MAD relaxed them, and then, with every mass set to 25 u, melted the middle of the stack at 5000 K, held it at 3200 K for 4.5 ps, cooled it to 1400 K in 9 ps and then to 100 K, and relaxed it. r²SCAN at 500 eV (PAW, Γ point, dipole correction) then relaxed it for up to 12 steps, towards 0.12 eV/Å. Atoms tagged 0 stayed where the potentials put them, and those tagged 2 moved as one body. The undoped stacks' and crystalline oxides' values were calculated beforehand in the DFT code, with the same PAW files. A threshold shift is the vacuum step of a blank, which is the same stack with a layer of HfO₂, less this stack's.", "check_against_measurements": "This method missed its check: for six elements, differences between mean shifts were 0.32 V off, where 0.25 was allowed and predicting no change gives 0.44. That supports a large change's direction, and not its size. The other quantities are unchecked. No measured shift was compared for Ag.", "limits": "There is no silicon channel, gate metal or fixed charge, and the layer was put at the interface by hand. The potentials have no explicit long-range electrostatics. PET-MAD's energies favour large dipoles more than r²SCAN's do, so it probably exaggerates differences between layers. The slab's free faces can set its gap. The melt's height is fixed by an assumed volume for each oxide, which the added thickness mostly repeats.", "note": "This is one small glass. Its step scatters from glass to glass by 0.6 to 1.2 V, depending on the layer, so only the mean of many is a prediction. A state's shares are as the DFT code divides it among the atoms, and another division would give other shares.", "zero_of_the_shifts": "The blank only adds HfO₂ to HfO₂, which should shift nothing, yet its vacuum step lies 0.26 ± 0.05 V from that of the stack with no layer, for an unknown cause. So the zero of these shifts is unsure by about that much, and those from the blank were mostly more negative than the measured ones.", "threshold_shift_of_all_cells_V": {"mean": -0.943, "standard_error": 0.082, "cells": 121, "mean_from_the_stack_with_no_layer": -0.669}, "r2SCAN": {"vacuum_step_hafnia_less_silica_eV": -1.551, "slab_gap_eV": 2.626, "highest_filled_state_shares": {"Si": 0.02, "O": 0.39, "Hf": 0.0, "Ag": 0.59}, "lowest_empty_state_shares": {"Si": 0.03, "O": 0.42, "Hf": 0.18, "Ag": 0.37}, "threshold_shift_V": -0.471, "largest_force_left_eV_per_angstrom": 0.457, "dopants": {"Ag": {"effective_coordination_number": 3.08, "oxygen_bond_angstrom": 2.277, "share_of_its_oxygens_on_Si": 0.78, "share_of_its_oxygens_on_Hf": 0.33}}, "Si_O_Si_bridges": 42, "oxygens_on_one_Si": 12, "O_O_bonds": 0}, "structure_from_the_learned_potentials": {"cell_angstrom": [10.5, 10.5, 28.0], "elements": "Si O Si O Si O Si Si O O O Si O Si O O O Si O O O O Si O Si O O O O Si O O O O O O Si Si Si Si Si O O O O O Si O O O O O O O O O Si O O O Si Si O O O Si O Si O O Si Si O O Hf Hf O O Hf O Hf O O O O Hf Hf O Hf O Hf O O Hf O O O O O Hf O Hf O O O O Hf O O O O Hf O O Hf O O Hf Hf O O Hf O Hf Hf O Hf O O O Hf O O O Hf O O O O O O Hf Hf O Ag O O Ag Ag Ag Ag Ag Ag Ag O O", "tags": "010100001111110111111101100110010010111010000111100000100001010011010010121221122121122112221112211121211111221211112211122212121221221222121222111111111111", "positions_angstrom": [[3.743, 9.258, 7.143], [4.933, 2.989, 10.952], [0.996, 9.025, 6.301], [0.242, 9.762, 12.763], [5.669, 6.847, 7.309], [3.729, 0.395, 7.356], [1.188, 6.043, 5.982], [9.689, 3.949, 5.75], [8.501, 8.569, 8.686], [1.295, 7.404, 12.372], [8.196, 5.403, 13.111], [8.825, 1.244, 9.244], [2.85, 9.011, 13.656], [1.628, 3.747, 10.389], [6.398, 7.084, 8.734], [1.818, 4.684, 14.936], [5.934, 2.84, 13.346], [8.311, 4.619, 14.567], [0.361, 4.478, 9.675], [9.547, 10.409, 9.908], [6.759, 7.619, 13.251], [3.05, 4.545, 9.98], [3.985, 4.706, 6.103], [10.349, 8.102, 10.383], [6.947, 2.012, 14.326], [5.349, 4.508, 5.177], [6.988, 3.467, 7.011], [8.78, 2.36, 10.341], [6.408, 1.93, 15.839], [10.188, 5.199, 8.416], [9.614, 4.097, 7.378], [2.371, 2.319, 9.842], [8.946, 6.193, 8.7], [3.477, 3.138, 6.341], [3.595, 7.687, 11.284], [4.702, 2.614, 8.423], [5.114, 3.809, 12.362], [3.269, 4.947, 14.28], [3.851, 3.1, 9.752], [4.295, 1.884, 7.039], [7.051, 6.334, 12.346], [2.595, 9.152, 5.993], [4.532, 5.652, 7.353], [8.241, 4.316, 5.045], [0.747, 9.041, 7.912], [1.105, 3.484, 11.873], [2.899, 7.645, 12.777], [3.388, 6.459, 13.71], [1.877, 9.503, 10.697], [8.18, 1.117, 6.007], [0.695, 7.567, 5.634], [9.844, 1.242, 8.016], [0.072, 10.287, 5.813], [0.232, 5.026, 5.164], [4.431, 9.986, 10.669], [2.716, 5.594, 5.578], [6.854, 4.629, 5.859], [5.634, 1.477, 6.226], [7.288, 1.22, 8.417], [5.841, 5.248, 12.097], [9.772, 1.103, 6.365], [10.019, 9.049, 9.087], [5.046, 8.304, 6.806], [3.22, 8.6, 8.536], [7.701, 6.865, 10.918], [7.878, 7.189, 9.345], [6.85, 6.189, 6.369], [3.338, 8.931, 10.199], [0.929, 5.877, 7.593], [10.278, 2.436, 5.566], [0.734, 8.749, 11.601], [7.044, 1.832, 6.921], [8.287, 2.992, 14.323], [3.141, 3.096, 20.942], [5.718, 1.073, 17.498], [1.892, 6.588, 22.529], [5.995, 4.842, 22.953], [9.628, 4.859, 19.362], [3.078, 9.943, 18.631], [0.746, 4.839, 22.955], [1.893, 3.09, 22.529], [4.403, 1.224, 19.303], [8.39, 3.089, 20.943], [7.203, 4.783, 18.397], [9.805, 4.962, 15.028], [9.804, 8.338, 21.425], [7.142, 3.09, 22.529], [4.388, 4.696, 15.374], [3.225, 2.922, 18.803], [0.748, 8.339, 22.949], [4.555, 8.342, 21.424], [5.669, 10.092, 21.139], [3.84, 4.828, 19.302], [5.634, 4.751, 16.834], [1.954, 9.42, 16.709], [0.748, 1.34, 22.952], [8.389, 6.593, 20.942], [9.724, 1.486, 19.278], [3.635, 4.007, 12.998], [1.31, 9.713, 14.78], [3.188, 4.844, 22.901], [8.468, 6.363, 18.79], [0.418, 6.587, 21.139], [4.803, 3.012, 17.565], [7.251, 1.576, 18.774], [4.33, 8.363, 19.323], [8.517, 10.284, 18.812], [9.305, 8.307, 19.16], [0.42, 3.09, 21.138], [3.139, 10.09, 20.941], [10.478, 8.411, 15.389], [9.805, 4.838, 21.426], [1.957, 1.167, 18.63], [10.02, 10.201, 17.5], [0.476, 1.561, 17.346], [1.694, 3.424, 17.539], [8.439, 1.344, 22.9], [1.891, 10.089, 22.526], [0.422, 8.231, 17.449], [1.782, 8.333, 18.995], [7.079, 9.892, 17.552], [9.805, 1.341, 21.425], [5.997, 1.34, 22.954], [7.141, 6.591, 22.528], [8.465, 3.165, 18.809], [3.19, 8.34, 22.899], [3.232, 6.716, 18.771], [3.189, 1.342, 22.894], [9.706, 6.471, 17.282], [8.436, 4.842, 22.897], [4.555, 4.842, 21.425], [9.672, 3.158, 17.186], [8.44, 8.341, 22.901], [8.389, 10.092, 20.943], [0.609, 4.899, 16.57], [5.669, 3.091, 21.14], [3.14, 6.591, 20.942], [5.998, 8.343, 22.952], [7.176, 5.052, 15.611], [0.416, 10.089, 21.139], [4.858, 6.458, 17.496], [4.557, 1.34, 21.423], [7.143, 10.091, 22.53], [5.668, 6.592, 21.138], [6.125, 8.083, 17.456], [1.767, 6.391, 17.345], [0.891, 1.103, 15.425], [8.084, 1.276, 11.961], [5.921, 0.388, 9.719], [0.49, 1.295, 11.747], [0.507, 2.811, 14.032], [5.922, 9.603, 12.414], [8.518, 8.214, 14.407], [0.068, 5.414, 12.574], [4.377, 10.21, 17.163], [7.274, 0.554, 13.727]]}, "structure_after_r2SCAN": {"cell_angstrom": [10.5, 10.5, 28.0], "elements": "Si O Si O Si O Si Si O O O Si O Si O O O Si O O O O Si O Si O O O O Si O O O O O O Si Si Si Si Si O O O O O Si O O O O O O O O O Si O O O Si Si O O O Si O Si O O Si Si O O Hf Hf O O Hf O Hf O O O O Hf Hf O Hf O Hf O O Hf O O O O O Hf O Hf O O O O Hf O O O O Hf O O Hf O O Hf Hf O O Hf O Hf Hf O Hf O O O Hf O O O Hf O O O O O O Hf Hf O Ag O O Ag Ag Ag Ag Ag Ag Ag O O", "tags": "010100001111110111111101100110010010111010000111100000100001010011010010121221122121122112221112211121211111221211112211122212121221221222121222111111111111", "positions_angstrom": [[3.743, 9.258, 7.143], [5.022, 3.173, 10.846], [0.996, 9.025, 6.301], [0.443, 9.837, 12.685], [5.669, 6.847, 7.309], [3.729, 0.395, 7.356], [1.188, 6.043, 5.982], [9.689, 3.949, 5.75], [8.564, 8.569, 8.638], [1.637, 7.545, 12.281], [8.422, 5.477, 12.916], [8.787, 1.231, 9.216], [3.164, 9.206, 13.548], [1.691, 3.892, 10.379], [6.398, 7.084, 8.734], [2.047, 4.86, 14.781], [6.056, 2.883, 13.183], [8.56, 4.654, 14.342], [0.369, 4.482, 9.668], [9.545, 10.408, 9.897], [6.96, 7.668, 13.284], [3.086, 4.651, 9.859], [3.985, 4.706, 6.103], [10.538, 8.179, 10.371], [7.124, 2.128, 14.178], [5.349, 4.508, 5.177], [6.988, 3.467, 7.011], [8.79, 2.32, 10.358], [6.675, 2.252, 15.73], [10.188, 5.199, 8.416], [9.614, 4.097, 7.378], [2.41, 2.418, 9.911], [8.946, 6.193, 8.7], [3.477, 3.138, 6.341], [3.942, 7.89, 11.228], [4.702, 2.614, 8.423], [5.272, 3.952, 12.274], [3.497, 5.131, 14.157], [3.876, 3.2, 9.699], [4.295, 1.884, 7.039], [7.236, 6.437, 12.299], [2.595, 9.152, 5.993], [4.532, 5.652, 7.353], [8.241, 4.316, 5.045], [0.747, 9.041, 7.912], [1.24, 3.734, 11.891], [3.226, 7.83, 12.692], [3.698, 6.654, 13.65], [2.131, 9.641, 10.683], [8.18, 1.117, 6.007], [0.695, 7.567, 5.634], [9.844, 1.242, 8.016], [0.072, 10.287, 5.813], [0.232, 5.026, 5.164], [4.754, 10.142, 10.282], [2.716, 5.594, 5.578], [6.854, 4.629, 5.859], [5.634, 1.477, 6.226], [7.288, 1.22, 8.417], [6.024, 5.362, 12.029], [9.772, 1.103, 6.365], [10.054, 9.06, 9.083], [5.046, 8.304, 6.806], [3.22, 8.6, 8.536], [7.775, 7.059, 10.883], [7.891, 7.23, 9.296], [6.85, 6.189, 6.369], [3.593, 9.093, 10.108], [0.929, 5.877, 7.593], [10.278, 2.436, 5.566], [0.978, 8.845, 11.523], [7.044, 1.832, 6.921], [8.492, 3.049, 14.032], [3.428, 3.169, 20.684], [5.976, 1.172, 17.285], [2.179, 6.661, 22.271], [6.282, 4.916, 22.694], [9.904, 4.932, 19.102], [3.37, 10.012, 18.37], [1.032, 4.912, 22.697], [2.179, 3.163, 22.27], [4.69, 1.288, 19.054], [8.677, 3.163, 20.685], [7.465, 4.847, 18.175], [10.032, 5.016, 14.842], [10.091, 8.411, 21.166], [7.429, 3.164, 22.271], [4.63, 4.762, 15.19], [3.465, 3.0, 18.571], [1.034, 8.412, 22.691], [4.841, 8.415, 21.166], [5.956, 10.165, 20.881], [4.132, 4.908, 19.053], [5.915, 4.774, 16.614], [2.236, 9.512, 16.535], [1.034, 1.414, 22.694], [8.676, 6.667, 20.684], [10.004, 1.561, 19.02], [3.785, 4.189, 12.857], [1.566, 9.812, 14.622], [3.475, 4.917, 22.643], [8.719, 6.436, 18.55], [0.705, 6.66, 20.881], [5.013, 3.08, 17.354], [7.529, 1.642, 18.546], [4.634, 8.439, 19.056], [8.784, 10.352, 18.544], [9.59, 8.38, 18.915], [0.707, 3.164, 20.88], [3.425, 10.163, 20.683], [10.806, 8.42, 15.207], [10.092, 4.912, 21.168], [2.239, 1.238, 18.401], [10.281, 10.279, 17.237], [0.741, 1.648, 17.154], [1.928, 3.509, 17.341], [8.726, 1.417, 22.642], [2.178, 10.162, 22.268], [0.706, 8.286, 17.267], [2.072, 8.411, 18.794], [7.337, 9.975, 17.301], [10.092, 1.414, 21.167], [6.283, 1.414, 22.696], [7.427, 6.664, 22.27], [8.73, 3.24, 18.558], [3.476, 8.414, 22.641], [3.535, 6.786, 18.51], [3.476, 1.416, 22.636], [9.946, 6.553, 17.055], [8.723, 4.915, 22.639], [4.841, 4.915, 21.167], [9.923, 3.223, 16.944], [8.727, 8.414, 22.643], [8.676, 10.165, 20.685], [0.818, 4.978, 16.385], [5.955, 3.164, 20.882], [3.426, 6.664, 20.684], [6.284, 8.417, 22.693], [7.43, 5.101, 15.387], [0.703, 10.163, 20.881], [5.156, 6.521, 17.234], [4.844, 1.414, 21.165], [7.43, 10.164, 22.272], [5.955, 6.666, 20.879], [6.384, 8.175, 17.089], [2.011, 6.464, 17.163], [1.195, 1.214, 15.235], [8.545, 1.015, 12.079], [6.27, 1.187, 10.529], [0.725, 1.329, 11.403], [1.303, 2.647, 13.69], [6.088, 9.588, 12.35], [8.806, 8.21, 14.317], [0.354, 5.72, 12.66], [4.664, 10.301, 16.892], [7.34, 0.584, 13.786]]}, "run_times": ["melt and quench of 2 cells with the learned potential PET-MAD, 64 runs (156 atoms): 2,082 to 5,046 s each on 4 vCPUs (AMD EPYC, Intel Xeon).", "r²SCAN relaxation, 124 runs (156 atoms): 103 to 966 s each on 16 vCPUs (AMD EPYC, Intel Xeon).", "HSE06 single point, 4 runs (156 atoms): 426 to 676 s each on 16 vCPUs (AMD EPYC, Intel Xeon)."]}